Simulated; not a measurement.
{"formula": "Cu2ZnSnSe4", "space_group": "I-4", "property": "electric field gradients and quadrupole couplings", "method": {"name": "r²SCAN", "program": "dft", "known_error": "In our tests on 74 crystals, 83 quadrupole couplings of various elements lay typically 10% from the measured ones, and within 25% four times in five, though small ones can be far off."}, "notes": ["The gradients are for atoms at rest. Vzz is the tensor's principal value of largest size. A coupling is the size of eQVzz/h, for the isotope's tabulated quadrupole moment Q (Stone, IAEA, INDC(NDS)-0833, 2021). A site's number counts its element's sites in the structure's order.", "Spin–orbit coupling is left out, which can move the gradients at and beside Sn. In our tests it moved some heavy elements' by next to nothing, and Bi's in Bi₂Se₃ by over half.", "The remaining notes are on the crystal's structure and ground state.", "r²SCAN puts Cu's and Ag's filled d levels too high, so such a compound's gap is typically 0.6 to 1.1 eV too narrow, and can close."], "structure": {"cell": {"a": 5.7, "c": 11.378}, "sites": [["Cu", "2a", 0, 0, 0], ["Cu", "2c", 0, 0.5, 0.25], ["Zn", "2b", 0, 0, 0.5], ["Sn", "2d", 0, 0.5, 0.75], ["Se", "8g", 0.2333, 0.259, 0.1201]], "relaxed_in": "r²SCAN", "starting_structure": "a calculated one from the Materials Project"}, "values": {"sites": {"Cu1": {"Vzz_1e21_V_per_m2": -0.59, "asymmetry": 0.0, "Vzz_axis": "along c", "isotope": "63Cu", "quadrupole_coupling_size_MHz": 3.12, "highest_NQR_line_MHz": 1.56}, "Cu2": {"Vzz_1e21_V_per_m2": 1.25, "asymmetry": 0.0, "Vzz_axis": "along c", "isotope": "63Cu", "quadrupole_coupling_size_MHz": 6.62, "highest_NQR_line_MHz": 3.31}, "Zn": {"Vzz_1e21_V_per_m2": 0.012, "asymmetry": 0.0, "isotope": "67Zn", "quadrupole_coupling_size_MHz": 0.035, "highest_NQR_line_MHz": 0.01}, "Sn": {"Vzz_1e21_V_per_m2": -0.52, "asymmetry": 0.0}, "Se": {"Vzz_1e21_V_per_m2": 24.5, "asymmetry": 0.31}}}, "ground_state": {"method": "r²SCAN", "program": "dft", "energy_above_hull_meV_per_atom": 6, "magnetic_order": "none"}, "notes_on_the_results": {"notes": ["By Löwdin's projections, Cu1's d orbitals hold 9.82 electrons, and dxy + dx²−y² − (dxz + dyz)/2 − dz² is −0.02, with z along the axis of Vzz; Cu2's d orbitals hold 9.82 electrons, and dxy + dx²−y² − (dxz + dyz)/2 − dz² is +0.03, with z along the axis of Vzz. These counts move charge from anions to cations, so they compare only between sites with like neighbours, and to about 0.03 electron. A positive imbalance makes Vzz more positive, but uneven p orbitals, which aren't counted, often outweigh it."]}, "run_times": {"this_property": ["r²SCAN single point with electric field gradients, 2 runs (8 atoms): 20 s (1,024 k-points) and 46 s (2,000 k-points) on 16 vCPUs (AMD EPYC).", "r²SCAN single point (8 atoms, 432 k-points): 38 s on 4 vCPUs (AMD EPYC).", "Together these used 20 vCPU-minutes."]}}